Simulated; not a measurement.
{"formula": "Ag2ZrF8", "space_group": "P-3m1", "property": "Bader charges", "method": {"name": "r²SCAN, with Bader's analysis of the density", "program": "our DFT code", "known_error": "In our tests on over 100 crystals, our DFT code's and VASP's mean charges of an element differed by 0.01 e in the median, and by about 0.3 e at most, in perchlorates, where our DFT code's match a calculation with all the electrons."}, "notes": ["Sites are numbered by element in the order of the structure's list, and are given only where an element's atoms differ by 0.05 e or more.", "A Bader charge is not an oxidation state: in a salt it's usually smaller, and in an alloy it also counts how the atoms share the space.", "Our own script averages the atoms' charges, and gives any maximum of the density on a bond between two like atoms of a non-metal or metalloid to those atoms.", "The remaining notes are on the crystal's structure and ground state.", "r²SCAN can choose the wrong magnetic order, or give one to a crystal that really has none."], "caution": "The crystal's structure or ground state is in some doubt; see the notes after the results.", "values": {"mean_charges_e": {"Ag": 1.32, "Zr": 2.89, "F": -0.69}, "charges_of_unlike_sites_e": {"F1": -0.6, "F2": -0.72}, "mean_basin_volumes_Å3": {"Ag": 17.8, "Zr": 9.9, "F": 15.0}}, "structure": {"cell": {"a": 6.789, "c": 4.148}, "sites": [["Ag", "2d", "1/3", "2/3", 0.2633], ["Zr", "1a", 0, 0, 0], ["F", "2d", "1/3", "2/3", 0.7632], ["F", "6i", 0.1456, 0.8544, 0.2547]], "relaxed_in": "r²SCAN", "starting_structure": "a calculated one from the Alexandria database"}, "ground_state": {"method": "r²SCAN", "program": "our DFT code", "energy_above_hull_meV_per_atom": 124, "magnetic_order": "antiferromagnetic"}, "notes_on_the_results": {"notes": ["The remaining notes are on the crystal's structure and ground state.", "Without a U, the gap in r²SCAN of a compound with moments on an open d shell can be several times too narrow."]}, "run_times": {"this_property": ["Our DFT code, r²SCAN single point with Bader charges (22 atoms, 144 k-points, spin-polarised): 24 s on 16 vCPUs (AMD EPYC)."]}}